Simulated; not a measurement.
{"formula": "Cu2ICl3", "space_group": "Pm", "property": "Bader charges", "method": {"name": "r²SCAN+U+rVV10 (U = 3 eV on Cu), with Bader's analysis of the density", "program": "our DFT code", "known_error": "In our tests on over 100 crystals, our DFT code's and VASP's mean charges of an element differed by 0.01 e in the median, and by about 0.3 e at most, in perchlorates, where our DFT code's match a calculation with all the electrons."}, "notes": ["Sites are numbered by element in the order of the structure's list, and are given only where an element's atoms differ by 0.05 e or more.", "A Bader charge is not an oxidation state: in a salt it's usually smaller, and in an alloy it also counts how the atoms share the space.", "Our own script averages the atoms' charges, and gives any maximum of the density on a bond between two like atoms of a non-metal or metalloid to those atoms.", "The values leave out spin–orbit coupling.", "The remaining notes are on the crystal's structure and ground state.", "A non-collinear magnetic order, of which none was calculated, may be lower.", "In our tests on five chlorides and bromides, the gap in r²SCAN with a U was up to 1.5 eV too narrow.", "r²SCAN+U+rVV10 can choose the wrong magnetic order, or give one to a crystal that really has none."], "caution": "The crystal's structure or ground state is in some doubt; see the notes after the results.", "values": {"mean_charges_e": {"Cu": 0.86, "I": -0.13, "Cl": -0.53}, "charges_of_unlike_sites_e": {"Cu1": 0.99, "Cu2": 0.73, "Cl1": -0.56, "Cl2": -0.52, "Cl3": -0.52}, "mean_basin_volumes_Å3": {"Cu": 11.8, "I": 36.5, "Cl": 27.8}}, "structure": {"cell": {"a": 7.129, "b": 3.379, "c": 6.968, "beta": 120.73}, "sites": [["Cu", "1a", 0, 0, 0], ["Cu", "1b", 0.4734, 0.5, 0.4725], ["I", "1a", 0.7442, 0, 0.4648], ["Cl", "1a", 0.2625, 0, 0.4849], ["Cl", "1b", 0.2191, 0.5, -0.002], ["Cl", "1b", 0.776, 0.5, -0.0118]], "relaxed_in": "r²SCAN+U+rVV10 (U = 3 eV on Cu)", "starting_structure": "a calculated one from the Open Quantum Materials Database"}, "ground_state": {"method": "r²SCAN+U+rVV10", "program": "our DFT code", "energy_above_hull_meV_per_atom": 36, "magnetic_order": "antiferromagnetic"}, "notes_on_the_results": {"notes": ["The remaining notes are on the crystal's structure and ground state.", "In its magnetic order, a distortion shifts atoms by up to 0.03 Å, which is averaged out in the structure that is given.", "The ground state's band edges weren't searched for again with spin–orbit coupling, so its gap with that may be too wide."]}, "run_times": {"this_property": ["Our DFT code, r²SCAN+U+rVV10 single point with Bader charges (24 atoms, 192 k-points, spin-polarised): 15 min on 16 vCPUs (Intel Xeon)."]}}